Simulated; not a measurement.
{"fragment": "CH", "formula": "CH", "covered_by": "I*, 4 in the cell, or 4.0 a nm²", "face": "Rh(111)", "about": "Part of a network of reactions for the thermal atomic layer deposition of Rh on itself. The slab was cut from the crystal at rev-vdW-DF2's lattice (a = 3.811 Å), and is 6.6 Å thick, with its lowest 50% of atoms held. In rev-vdW-DF2's tests of this slab with Cl, CO and an adatom, a finer k-mesh than the energies' moved an energy of adsorption by up to 0.01 eV (0.6%), a wider cell (where the site was the same) by 0.04 eV (2.1%), and more held layers by 0.06 eV (3.0%), where the percentages are of those energies' mean size. The clean slab has no moment in rev-vdW-DF2, but r²SCAN+rVV10 has a magnetic state that is 3 meV an atom lower, which isn't used.", "method": "Plane-wave PAW DFT in our DFT code. rev-vdW-DF2 made the structures and vibrations, from starts that learned potentials proposed, and r²SCAN+rVV10, optB88-vdW and RPBE are single points on those structures. optB88-vdW is close kin to rev-vdW-DF2, so their agreement shows little. RPBE has no dispersion, so it binds large fragments too weakly, to the slab and to each other. A star marks what is adsorbed. Energies are electronic, with no zero-point energy unless they say so. PET-MAD ran with D3 dispersion. The slab is Rh64, with its lowest 32 atoms held, in a cell of 1.01 nm² by 22.5 Å, with a dipole correction. Its k-mesh is 2×2 shifted for structures and 3×3 shifted for energies, which are extrapolated from a Gaussian smearing of 0.2 eV. Each energy had a search for lower electronic states. rev-vdW-DF2's also tested for a magnet, and the other methods have spin only where it found one. In a bond or a structure the slab's atoms are marked (s) and the layer's (l), and z is from the slab's highest atom under the layer alone. Atoms count as bonded within 1.22 times the sum of their covalent radii plus 0.1 Å, and hollows of different stacking aren't told apart. Wavenumbers are with the slab held still, so by the reduced mass the stretch of a bond to one of its atoms is too low, by up to about half where that atom is much the lighter. The layer is held still too, so the stretch of a heavy atom's bond to one of its light atoms can be several times too low. The layer's copies are spectators, and whatever the equation names is added to them. Every structure has that same count, which stay whole on the slab but are arranged anew, and its energy is taken against the layer alone, as its own search arranged it, which needn't be the lowest way. What is added can squeeze the spectators into the rest of a small cell, which can cost more than on a wide face at this coverage. Only a metal atom that is added, bare or in a complex, may bond to spectators, and not if one of its ligands is their like. Any other bond to one counts as another species, and so as another step. Whether such a layer would form, or last at a process's temperature, isn't tested here.", "the_layer_alone_in_rev-vdW-DF2": {"copies_by_their_bonds": {"I to 3 Rh": 4}}, "known_errors": ["Against 9 binding energies of H, O and small molecules on Ru, Rh and Ir, derived from measurements, the mean absolute error was 0.33 eV (29% of the mean size) in rev-vdW-DF2, 0.49 (43%) in r²SCAN+rVV10, 0.33 (29%) in optB88-vdW and 0.29 (25%) in RPBE. In rev-vdW-DF2, all of them were too strong. RPBE's error is mostly that of NH₃ and two alkanes, which it binds too weakly or not at all. In rev-vdW-DF2, 7 differences between them of over 0.2 eV (0.61 on average) were 25% off, and 100% had the right sign. So rev-vdW-DF2 missed our pass mark (0.2 eV and 25%, with differences under 50% off and 85% right in sign). Trends between faces are barely tested. No measured case had a halogen, a precursor or a large ligand, or was on Mo or a compound.", "That check is of clean faces. Among spectators only two values were checked, water's binding among O on Ru and CO's barrier to burning among O on Rh (with 0.44 of a layer, against the measured 0.5), and the mean absolute error was 0.18 eV (20% of the mean size) in rev-vdW-DF2, 0.33 (37%) in r²SCAN+rVV10, 0.18 (21%) in optB88-vdW and 0.27 (30%) in RPBE. These are too few for a pass.", "A lower arrangement may exist. A fragment that is no step's reactant has seldom had such a start.", "Of 161 random states and tops on covered faces, a search twice as long from another seed found one lower by over 0.1 eV for 29 (18%), by 1.12 eV at most, and only a higher one for 25. It found one for 1 of the 2 that had none.", "In 14 random cases with no spin in the narrower cells, VASP's r²SCAN+rVV10 gave the saddles' heights over their two ends within 0.008 eV of this program's on average (1.0% of their mean size), and 0.04 eV at worst."], "search": "The learned potential PET-MAD relaxed 56 starts, and then 48 changes to the lowest. Some were set aside, as it bonded to a spectator (1 start). Another learned potential relaxed the lowest again. DFT relaxed 3 of the proposed structures.", "reaction": "CH4(g) → CH* + 1.5 H2(g)", "its_energy_eV": {"covered": {"rev-vdW-DF2": 0.89, "r²SCAN+rVV10": 0.93, "optB88-vdW": 0.94, "RPBE": 1.37, "range": "0.48 eV, 46% of their mean size (0.05 eV without RPBE)", "signs": "agree"}, "clean": {"rev-vdW-DF2": 0.59, "r²SCAN+rVV10": 0.6, "optB88-vdW": 0.66, "RPBE": 1.02}}, "rise_from_the_clean_face_eV": {"rev-vdW-DF2": 0.3, "r²SCAN+rVV10": 0.33, "optB88-vdW": 0.29, "RPBE": 0.35, "range": "0.06 eV, 19% of their mean size (0.04 eV without RPBE)", "signs": "agree"}, "in_rev-vdW-DF2": {"bonded": "C to 3 Rh", "bonded_on_the_clean_face": "C to 3 Rh", "bonds_to_the_slab_Å": {"C1–Rh(s)": [1.95, 1.95, 1.99]}, "own_bonds_Å": {"C1–H2": 1.1}, "bader_charge_e": -0.28, "bader_charges_e": {"C1": -0.35, "H2": 0.07}, "work_function_eV": {"the_layer_alone": 4.45, "with_it": 4.41}, "wavenumbers_cm-1": "430 449 610 718 777 2951", "to_the_nearest_spectators_Å": ["C1–I(l) 3.49", "C1–I(l) 4.14", "C1–I(l) 4.25"], "structure_Å": "C1 0.00 0.00 1.24; H2 -0.05 0.03 2.34; Rh(s) -1.28 -0.85 0.03; Rh(s) 1.43 -0.83 0.13; Rh(s) 0.09 1.53 0.03; I(l) 2.89 -1.69 2.22; I(l) -2.63 3.06 2.17; I(l) 2.84 3.02 2.16"}, "run_times": ["a search for a fragment's layers with the learned potential PET-MAD (74 atoms): 710 s on 16 vCPUs (AMD EPYC).", "anneals by molecular dynamics, and relaxations with a learned potential, and not DFT (68 atoms): 116 s on one shared H100.", "relaxations with a learned potential, and not DFT, 2 runs (68 to 70 atoms): 1 s each on one shared H100.", "rev-vdW-DF2 relaxation of a slab in our DFT code, 7 runs (68 to 70 atoms): 39 to 98 s each on 16 vCPUs (AMD EPYC, Intel Xeon).", "rev-vdW-DF2 single point on a slab in our DFT code, with a search for lower electronic states, 3 runs (68 to 70 atoms): 21 to 316 s each on 16 vCPUs (AMD EPYC).", "a search for a fragment's poses with the learned potential PET-MAD (66 atoms): 58 s on 16 vCPUs (AMD EPYC).", "a search for a fragment's poses among spectators with the learned potential PET-MAD (70 atoms): 264 s on 16 vCPUs (Intel Xeon).", "r²SCAN+rVV10 single point on a slab in our DFT code, with a search for lower electronic states, 2 runs (68 to 70 atoms): 128 to 185 s each on 16 vCPUs (AMD EPYC).", "optB88-vdW single point on a slab in our DFT code, with a search for lower electronic states, 2 runs (68 to 70 atoms): 54 to 70 s each on 16 vCPUs (AMD EPYC).", "RPBE single point on a slab in our DFT code, with a search for lower electronic states, 2 runs (68 to 70 atoms): 33 to 115 s each on 16 vCPUs (AMD EPYC, Intel Xeon).", "rev-vdW-DF2 force constants of an adsorbate by finite differences in our DFT code (70 atoms): 191 s on 16 vCPUs (AMD EPYC)."]}